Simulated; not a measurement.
{"formula": "Sc2FeAl", "space_group": "P4/mmm", "property": "magnetic ordering temperature, exchange couplings and magnons", "method": {"name": "r²SCAN linear response, with a classical Monte Carlo", "program": "The DFT code and UppASD 6.0.2"}, "notes": ["The spins are turned slightly, with all the electrons free to relax, and the energy is mapped on E = −Σ J e·e over pairs of unit vectors, so a positive J favours parallel spins.", "The Curie–Weiss temperature is much rougher than an ordering temperature, and can have the wrong sign where couplings compete.", "A coupling's neighbours are the number of such pairs that an atom of its first site has, on average.", "The remaining notes are on the crystal's structure and ground state.", "r²SCAN puts the magnetic metals Cr, Fe and Co too low in energy beside many of their compounds, so one that has been made can seem unstable, most of all where that element is among its competing phases.", "r²SCAN can give a metal moments that are too large, or that the real one lacks, and can choose the wrong order."], "caution": "Some of these results are doubtful; see the notes after them.", "values": {"neel_temperature_K": 839, "mean_field_temperature_K": 1220, "curie_weiss_temperature_K": 1140, "model_keeps_the_order": true, "magnon_bandwidth_meV": 762, "fastest_magnon_speed_km_per_s": null, "slowest_magnon_speed_km_per_s": null, "mean_spins_with_what_they_induce_μB": {"Fe": 1.24}, "chief_couplings": [{"pair": "Fe–Fe", "distance_Å": 3.27, "neighbours": 4, "spins": "parallel", "J_meV": 54.9}, {"pair": "Fe–Fe", "distance_Å": 4.62, "neighbours": 4, "spins": "parallel", "J_meV": 9.1}, {"pair": "Fe–Fe", "distance_Å": 6.53, "neighbours": 4, "spins": "parallel", "J_meV": 9.0}, {"pair": "Fe–Fe", "distance_Å": 6.79, "neighbours": 2, "spins": "opposed", "J_meV": -12.0}]}, "structure": {"cell": {"a": 3.265, "c": 6.788}, "sites": [["Sc", "2g", 0, 0, 0.2259], ["Fe", "1c", 0.5, 0.5, 0], ["Al", "1d", 0.5, 0.5, 0.5]], "relaxed_in": "r²SCAN", "starting_structure": "a calculated one from the Alexandria database"}, "ground_state": {"method": "r²SCAN", "program": "dft", "energy_above_hull_meV_per_atom": 78, "magnetic_order": "antiferromagnetic", "kind_of_order_is_decided_in_this_method": false}, "notes_on_the_results": {"notes": ["In this calculation it is a metal. The moment on Sc (0.40 μB) counts as induced, and not as a spin. Induced moments are by Hirshfeld's partitioning.", "All of one atom's couplings add up to: Fe +315 meV. In such a sum each counts as positive where it favours this order. The model fades them out between 12 and 24 Å, and each sum is of the faded ones, though the chief couplings are given whole. In the model, parallel spins lie 9.9 meV per spin above this order, with the structure held.", "In the model this order is stable against every small turn, so no spiral, canting or other order lies lower.", "The magnons are from linear spin-wave theory without anisotropy. The higher magnons would be broadened by the electrons' spin flips.", "The response is on a k-mesh of 648 points, with a smearing of 0.1 eV.", "A metal's distant couplings converge slowly. In our test on 142 metals of up to 16 atoms, by the force theorem, a k-mesh 1.5 times as fine, with the couplings faded out by 36 Å, changed the mean-field temperature by a median 1%. It changed those stiffnesses and magnon speeds that we would give as values by a median 3%, and one in ten by over 14%, and it reversed the order's stability against small turns in 9 of the metals.", "With all its spins parallel, the crystal lies 4.0 meV per spin above this order in r²SCAN, which is far less than in the model. The long magnons' speed rests on that energy, so the model's, 21 to 39 km/s, isn't given as a value.", "The remaining notes are on the crystal's structure and ground state.", "Learned potentials relaxed some other structures of this formula and put them higher, and DFT didn't calculate them, so one may still be lower.", "The magnetic order is undecided, since the lowest states are too close to rank with confidence.", "Against the structure on which the magnetic orders were first compared, the lowest one's relaxation strains the crystal by up to 2.4%."]}, "run_times": {"this_property": ["r²SCAN single point (8 atoms, 98 k-points, spin-polarised, light settings): 9 s on 4 vCPUs (AMD EPYC).", "r²SCAN single point with exchange couplings (8 atoms, 648 k-points, spin-polarised): 6.1 min on 4 vCPUs (Intel Xeon).", "UppASD, classical Heisenberg Monte Carlo temperature scan with the model's ground state and spin waves (2 spins and 790 couplings per cell, supercells of some thousands of spins): 7.4 min on 2 vCPUs (AMD EPYC).", "Together these used 40 vCPU-minutes."]}}